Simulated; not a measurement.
{"reaction": "[Cr(NH₂OH)(H₂O)₅]³⁺ ⇌ [Cr(NH₂OH)(OH)(H₂O)₄]²⁺ + H⁺", "what": "Loss of a proton from Cr(III) with 1 × hydroxylamine, at a net charge of +3", "ligand": {"name": "hydroxylamine", "as_a_neutral_molecule": "NH₂OH", "SMILES_without_its_movable_protons,_and_with_its_donors_numbered": "[NH2:1][O-:2]"}, "about": "An equilibrium in water at 25 °C and infinite dilution, of the sort that decides what wet etches, cleans and polishes dissolve and keep in solution. A complex here has one central atom, and is given in its lowest form found, with whatever number of bound waters that has. Ions and ligands are crossed to fill series, so many of these species would really precipitate, polymerise or react further, or form too slowly to be seen, and none of that is considered.", "series": ["Loss of a proton from M(III) with 1 × hydroxylamine, at a net charge of +3", "Loss of a proton from Cr(III) with 1 × L, at a net charge of +3", "Loss of a proton from Cr(III) with n × hydroxylamine, at a net charge of +3", "Loss of a proton from Cr(III) with 1 × hydroxylamine, at a net charge of q"], "method": {"solvent": "There are two models of the water, both inside a continuum. The fuller one gives each solute 12 explicit outer waters, beyond any that are bound to its centre. The other has no outer waters. The continuum has no hydrogen bonds, and hydrates small or highly charged ions too weakly, so without outer waters a reaction that neutralises charge is often too favourable by many powers of ten.", "structures": "The learned potential OrbMol-v2, with a cheap continuum and corrections from DFT, searched the number of bound waters, the donors, the protons' places, the shape and the conformation. The lowest forms were then relaxed in B3LYP-D4 by PySCF, in C-PCM water with SMD's radii, with def2-SVP on H to F, def2-TZVP on heavier atoms (less the main groups' f functions), and diffuse functions on N, chalcogens and halogens. They were ranked by their free energy in ωB97M-V, the main method, less 8 kJ/mol for each bound water, which is our estimate of its gain from outer waters. The lowest was given outer waters, as were any close second and any likely form with one or two more bound waters, which may last only among outer ones. The lowest of those was then taken, by that method and the potential's vibrations, or by DFT's own where those were in doubt. It's used in every method. The model with no outer waters uses the form from which that cluster was begun, which needn't be its own lowest. Except under its clusters, a species is described below as it is with no outer waters.", "outer_waters": "The learned potential searched about 250 arrangements of the outer waters on that form, and B3LYP-D4 relaxed the whole of the likeliest cluster in which the solute keeps its protons and ligands. Its vibrations are from one-sided differences of DFT's forces, less the potential's estimate of their anharmonic error. A solute X has the chemical potential of X(H₂O)₁₂, less that of (H₂O)₁₂ at a twelfth of the liquid's concentration. One minimum so stands for the liquid's many arrangements. Bound waters may come off as it relaxes, which leaves more than 12 outer ones, and those further ones are subtracted at water's own chemical potential. The solute's conformation isn't searched again among the waters, so it may keep an inner hydrogen bond that they would really open. A free ligand, or an ion with only water's ligands, usually has the mean of two or three independent searches. Any CCSD(T) value with outer waters is ωB97M-V's, plus what CCSD(T) changes in the reaction without them, in which each proton is for this counted as H₃O⁺ less H₂O. There is none if a species has another form among the waters.", "free_energies": "All methods share the terms for nuclear motion: a rigid rotor with B3LYP-D4's unscaled harmonic vibrations, from differences of its forces, with Grimme's free-rotor entropy for modes under about 100 cm⁻¹. Small imaginary wavenumbers, which waters' nearly free turns often give, count as real. The terms include the spin's multiplicity and the symmetry number, which for a complex and its clusters is that of its donors on the nearest ideal polyhedron, halved if it's chiral and its ligand isn't. A linear complex has the whole molecule's, if that is larger. Other forms, conformers and orbital degeneracy aren't counted. Solutes are at 1 mol/L, and water is the pure liquid.", "energies": "Final energies are single points by PySCF, in the def2-TZVPD basis with density fitting, in SMD's continuum of water at 25 °C, with SMD18's radii for Br and I and at least 2 Å for each metal. Elements past Kr have def2's scalar-relativistic core potentials, and there is no other relativity, no spin–orbit coupling and no counterpoise correction. The second continuum is C-PCM, with 1.2 times the van der Waals radii (1.32 Å for H, and at least 2.4 Å for metals) and no surface tensions. The values in a vacuum are on the same structures. There most ions with two or more negative charges don't bind their last electrons, which only the basis holds in. Open shells are unrestricted. Several fillings of the centre's open shell were tried where its levels lie close.", "water": "With outer waters, a water molecule's chemical potential is the step from (H₂O)₁₂ to (H₂O)₁₃, by the means of about 16 searches of each. Without them, it's that of one molecule in the continuum, at 55.34 mol/L.", "protons": "With outer waters, the proton's chemical potential is calculated, as the step from (H₂O)₁₂ to H⁺(H₂O)₁₂. Without them it isn't calculated: its hydration free energy is −1112.5 kJ/mol, which Tissandier and colleagues derived from measurements (as given by Kelly, Cramer and Truhlar, J. Phys. Chem. B 111, 408).", "properties": "Charges, spins and Wiberg's bond orders are of ωB97M-V's orbitals in SMD, in intrinsic atomic orbitals that are built on the free atoms' Hartree–Fock orbitals. The frontier levels are that calculation's too, where the lowest empty one is often a diffuse state, and the dipole is about the centre of mass.", "tests": "Of 464 species that were searched again with twice the starts, 13 came out over 14 kJ/mol lower with outer waters, which is 2.5 powers of ten in a constant, and 13 as much higher. The largest fall was 25 kJ/mol. Of 925 searches of outer waters on ions that had several, 1 ended over 25 kJ/mol above their middle one, or the lower of two. Such a stray is left out, but wouldn't be noticed in a complex with a ligand, which nearly always has only one. In 189 reactions with no outer waters, ωB97M-V/def2-QZVPPD was 2.9 kJ/mol from the main method on average (4.2% of their free energies' mean size). In 189 reactions with no outer waters, ωB97M-V by Psi4 was 0.9 kJ/mol from the main method on average (1.3% of their free energies' mean size).", "runs": "The runs below include those on rival forms, whose warnings needn't apply to the forms that are used."}, "results": [{"model": "with 12 outer waters", "equation": "[Cr(NH₂OH)(H₂O)₅]³⁺ ⇌ [Cr(NH₂OH)(OH)(H₂O)₄]²⁺ + H⁺", "known_error": "Against 183 pKa values of complexes and oxoacids that were measured, or follow from measured constants, ωB97M-V's values with 12 outer waters were 1.6 powers of ten off on average (26% of their mean size), with a mean error of −0.3. The other methods' average misses were: PBE0-D3(BJ) 2.2, r²SCAN-D4 2.6, CCSD(T) 2.1 (on 81). Between like-charged cases that differ only in the ion or the ligand, the 1548 changes were off by 55% of their measured mean size, and 90% of the 1221 of a power of ten or more had the right sign. Within one oxidation state, the 563 changes were off by 80% of their measured mean size, and 85% of the 362 of a power of ten or more had the right sign. The check of ωB97M-V, whose marks were 2 powers of ten, 50% and 85%, was missed. For the 15 with this case's charges, the mean error was −0.6, with a standard deviation of 1.4. For the 7 with this ion, the mean error was −0.6, with a standard deviation of 1.5. Too few have this ligand to give an error for those.", "scatter": "Independent searches of one solute's outer waters scatter by about 6 kJ/mol, which here is a standard deviation of about 1.4 in the value.", "pKa": {"ωB97M-V": 2.2, "PBE0-D3(BJ)": 0.1, "r²SCAN-D4": -0.6}, "agreement": "The 3 methods differ in sign, and span 2.8, or 127% of ωB97M-V's value. They share the structures and the model of the water, whose errors aren't in that spread."}, {"model": "with no outer waters", "equation": "[Cr(NH₂OH)(H₂O)₅]³⁺ ⇌ [Cr(NH₂OH)(OH)(H₂O)₄]²⁺ + H⁺", "known_error": "Against 184 pKa values of complexes and oxoacids that were measured, or follow from measured constants, ωB97M-V's values with no outer waters were 3.7 powers of ten off on average (61% of their mean size), with a mean error of −1.6. The other methods' average misses were: PBE0-D3(BJ) 3.7, r²SCAN-D4 3.6, LC-ωPBE-D3(BJ) 3.8, CCSD(T) 4.3 (on 98). Between like-charged cases that differ only in the ion or the ligand, the 1583 changes were off by 91% of their measured mean size, and 87% of the 1256 of a power of ten or more had the right sign. Within one oxidation state, the 564 changes were off by 118% of their measured mean size, and 85% of the 363 of a power of ten or more had the right sign. The check of ωB97M-V, whose marks were 2 powers of ten, 50% and 85%, was missed. For the 15 with this case's charges, the mean error was −6.8, with a standard deviation of 3.8. For the 7 with this ion, the mean error was −4.5, with a standard deviation of 3.0. Too few have this ligand to give an error for those.", "pKa": {"ωB97M-V": -4.8, "PBE0-D3(BJ)": -2.6, "r²SCAN-D4": -4.2, "LC-ωPBE-D3(BJ)": -2.2}, "agreement": "The 4 methods agree in sign, and span 2.6, or 54% of ωB97M-V's value. They share the structures and the model of the water, whose errors aren't in that spread.", "in_another_continuum": {"ωB97M-V in C-PCM": -11.1}}], "free_energy's_parts_kJ_per_mol": {"ωB97M-V energy in a vacuum": 124.4, "ωB97M-V SMD solvation": 1014.8, "the protons' cited hydration": -1112.5, "B3LYP-D4 nuclear motion, with spin and symmetry": -54.3, "total with no outer waters": -27.6, "ωB97M-V change to the model with outer waters": 40.4, "total with 12 outer waters": 12.8}, "species": [{"species": "[Cr(NH₂OH)(H₂O)₅]³⁺", "spin": "quartet", "spins_tried": ["quartet"], "ωB97M-V_⟨S²⟩": 3.765, "coordination_number": 6, "shape": "octahedral", "opposite_each_other": ["H₂O and H₂O", "H₂O and H₂O", "H₂O and O on N of NH₂OH"], "bonds_to_the_centre": [{"donor": "O on N of NH₂OH", "B3LYP-D4_lengths_Å": [1.909], "ωB97M-V_bond_orders": [0.57]}, {"donor": "H₂O", "B3LYP-D4_lengths_Å": [2.002, 2.004, 2.008, 2.009, 2.032], "ωB97M-V_bond_orders": [0.35, 0.35, 0.34, 0.35, 0.3]}], "ωB97M-V_charges_e": {"Cr": 1.59, "NH₂OH": 0.35, "H₂O, on average": 0.21}, "ωB97M-V_spin_on_the_centre": 2.92, "the_ligands'_movable_protons_are_on": {"amine N": 1}, "most_positive_proton": {"on": "O", "ωB97M-V_charge_e": 0.458, "B3LYP-D4_bond_length_Å": 0.975}, "ωB97M-V_levels_eV": {"highest filled": -11.084, "lowest empty": -0.303}, "ωB97M-V_dipole_D": 8.21, "ωB97M-V_SMD_solvation_energy_kJ_per_mol": -1908.6, "B3LYP-D4_zero_point_energy_kJ_per_mol": 449.8, "symmetry_number": 4, "searched": {"relaxations by the learned potential": 528, "constitutions ranked by DFT": 29, "forms that DFT began to relax": 6}, "B3LYP-D4_harmonic_wavenumbers_cm⁻¹": "44i 42 115 122 132 135 152 154 165 185 186 191 197 213 219 277 305 383 387 417 428 443 462 477 483 494 514 529 696 712 729 732 757 1074 1195 1207 1528 1575 1579 1579 1581 1586 1588 1590 3317 3410 3450 3699 3708 3711 3714 3720 3772 3785 3785 3788 3794", "B3LYP-D4_atoms_Å": "Cr 0.000 0.000 0.000; N -2.834 -0.047 -0.576; O -1.660 0.688 -0.645; H -3.552 0.485 -0.060; H -2.690 -0.954 -0.094; O 0.913 1.682 -0.611; O 1.798 -0.640 0.695; O -0.875 -1.694 0.629; O -0.305 0.859 1.785; O 0.390 -0.830 -1.780; H 0.979 -1.604 -1.810; H -1.223 1.038 2.053; H 0.909 1.868 -1.567; H 2.598 -0.268 0.283; H -0.629 -2.527 0.188; H -3.190 -0.238 -1.526; H -0.892 -1.870 1.588; H 1.944 -1.598 0.782; H 0.157 0.490 2.558; H 0.660 2.509 -0.163; H -0.366 -1.018 -2.365", "its_clusters_with_outer_waters": [{"hydrogen_bonds_given_to_the_outer_waters": 12, "hydrogen_bonds_taken_from_them": 2, "ωB97M-V_charge_on_them_e": 0.87, "B3LYP-D4_bonds_to_the_centre_Å": {"O on N of NH₂OH": [1.943], "H₂O": [1.99, 2.008, 2.01, 2.016, 2.018]}, "ωB97M-V_chemical_potential_less_that_with_no_outer_waters_kJ_per_mol": -89.6}], "the_first_cluster's_B3LYP-D4_atoms_Å": "Cr 0.000 0.000 0.000; N -2.879 0.018 -0.275; O -1.701 0.630 -0.695; H -3.322 0.595 0.463; H -2.671 -0.913 0.127; O 0.871 1.599 -0.846; O 1.786 -0.591 0.729; O -0.897 -1.640 0.739; O -0.298 0.997 1.697; O 0.379 -0.992 -1.713; H 0.429 -1.971 -1.589; H -1.216 1.342 1.879; H 0.525 1.812 -1.773; H 2.561 -0.277 0.190; H -0.668 -2.447 0.211; H -3.501 -0.092 -1.107; H -0.666 -1.878 1.697; H 1.915 -1.555 0.940; H 0.105 0.677 2.546; H 0.823 2.446 -0.324; H -0.268 -0.815 -2.454; O -1.298 -0.329 -3.673; H -2.258 -0.336 -3.441; H -1.222 -0.757 -4.539; O 0.632 3.924 0.469; H 1.183 4.662 0.163; H 0.759 3.887 1.431; O -2.035 3.381 -0.370; H -1.868 2.452 -0.646; H -1.151 3.708 -0.109; O -3.941 -0.254 -2.867; H -4.425 0.502 -3.239; H -4.479 -1.031 -3.091; O -0.034 2.086 -3.254; H -0.687 2.803 -3.223; H -0.548 1.276 -3.486; O -0.081 -2.348 3.104; H -0.674 -2.835 3.728; H 0.228 -1.536 3.565; O 1.897 -3.181 1.426; H 1.254 -3.064 2.168; H 2.697 -3.572 1.807; O 0.799 0.113 3.991; H 1.763 0.221 4.042; H 0.452 0.508 4.807; O 3.526 0.577 -0.923; H 2.773 1.182 -1.080; H 4.221 1.128 -0.533; O 0.318 -3.522 -0.765; H 0.999 -3.652 -0.065; H 0.072 -4.398 -1.098; O -2.780 1.967 1.849; H -3.168 2.386 2.632; H -2.641 2.683 1.181; O -1.703 -3.695 4.840; H -1.583 -4.658 4.813; H -2.649 -3.561 4.668"}, {"species": "[Cr(NH₂OH)(OH)(H₂O)₄]²⁺", "spin": "quartet", "spins_tried": ["quartet"], "ωB97M-V_⟨S²⟩": 3.768, "coordination_number": 6, "shape": "octahedral", "opposite_each_other": ["H₂O and H₂O", "H₂O and O on N of NH₂OH", "H₂O and OH"], "bonds_to_the_centre": [{"donor": "O on N of NH₂OH", "B3LYP-D4_lengths_Å": [1.936], "ωB97M-V_bond_orders": [0.52]}, {"donor": "OH", "B3LYP-D4_lengths_Å": [1.877], "ωB97M-V_bond_orders": [0.63]}, {"donor": "H₂O", "B3LYP-D4_lengths_Å": [2.034, 2.041, 2.06, 2.073], "ωB97M-V_bond_orders": [0.32, 0.31, 0.28, 0.26]}], "ωB97M-V_charges_e": {"Cr": 1.54, "NH₂OH": 0.27, "H₂O, on average": 0.18, "OH": -0.52}, "ωB97M-V_spin_on_the_centre": 2.91, "the_ligands'_movable_protons_are_on": {"amine N": 1}, "most_positive_proton": {"on": "O", "ωB97M-V_charge_e": 0.446, "B3LYP-D4_bond_length_Å": 0.973}, "ωB97M-V_levels_eV": {"highest filled": -10.368, "lowest empty": 0.357}, "ωB97M-V_dipole_D": 3.93, "ωB97M-V_SMD_solvation_energy_kJ_per_mol": -893.8, "B3LYP-D4_zero_point_energy_kJ_per_mol": 415.4, "symmetry_number": 1, "searched": {"relaxations by the learned potential": 176, "constitutions ranked by DFT": 15, "forms that DFT began to relax": 9}, "B3LYP-D4_harmonic_wavenumbers_cm⁻¹": "43 106 126 136 144 145 162 174 178 186 189 196 200 221 263 281 322 359 368 411 417 441 476 491 501 514 583 670 673 689 716 764 1064 1205 1225 1483 1574 1580 1584 1586 1586 1588 3054 3403 3463 3722 3724 3730 3734 3790 3794 3798 3803 3807", "B3LYP-D4_atoms_Å": "Cr 0.000 0.000 0.000; N -1.528 -2.299 0.647; O -1.641 -0.930 0.438; H -2.043 -2.823 -0.077; H -1.912 -2.555 1.569; O 1.624 1.165 -0.501; O 0.969 -1.560 0.385; O -0.114 -0.455 -1.979; O -1.187 1.671 -0.309; O 0.273 0.666 1.910; H -0.915 -0.155 -2.443; H 1.707 -1.764 -0.211; H -2.092 1.526 -0.634; H 0.540 -0.013 2.554; H 2.298 1.287 0.190; H -0.507 -2.548 0.605; H 2.104 0.916 -1.309; H -0.007 -1.396 -2.201; H -0.816 2.397 -0.839; H -0.479 1.139 2.307", "its_clusters_with_outer_waters": [{"hydrogen_bonds_given_to_the_outer_waters": 9, "hydrogen_bonds_taken_from_them": 3, "ωB97M-V_charge_on_them_e": 0.54, "B3LYP-D4_bonds_to_the_centre_Å": {"O on N of NH₂OH": [1.975], "OH": [1.929], "H₂O": [2.022, 2.025, 2.029, 2.031]}, "ωB97M-V_chemical_potential_less_that_with_no_outer_waters_kJ_per_mol": -56.2}], "the_first_cluster's_B3LYP-D4_atoms_Å": "Cr 0.000 0.000 0.000; N -1.524 -2.166 1.090; O -1.672 -0.984 0.369; H -2.121 -2.904 0.694; H -1.777 -1.992 2.084; O 1.651 1.086 -0.444; O 0.953 -1.636 0.365; O -0.092 -0.449 -1.976; O -1.112 1.635 -0.422; O 0.182 0.520 1.955; H -0.996 -0.515 -2.404; H 1.725 -1.531 0.943; H -2.053 1.714 -0.080; H 1.090 0.344 2.338; H 2.026 1.670 0.274; H -0.511 -2.437 1.027; H 2.407 0.554 -0.810; H 0.435 -1.241 -2.232; H -0.688 2.523 -0.257; H -0.051 1.460 2.202; O 3.610 -0.524 -1.354; H 4.275 -0.244 -2.001; H 3.110 -1.269 -1.765; O -3.070 1.769 3.136; H -2.749 0.865 3.374; H -3.709 2.019 3.821; O -2.487 -0.491 -3.111; H -2.646 -1.266 -3.671; H -3.148 -0.557 -2.379; O -0.633 2.940 2.736; H -0.243 3.250 3.567; H -1.558 2.663 2.954; O 2.646 0.199 2.879; H 3.224 -0.394 2.327; H 2.825 -0.016 3.807; O -3.599 1.918 0.426; H -3.982 1.081 0.086; H -3.535 1.816 1.404; O -0.152 4.034 0.254; H -0.256 3.807 1.207; H 0.802 4.134 0.115; O 2.732 2.579 1.503; H 2.792 1.843 2.154; H 2.079 3.190 1.877; O 4.185 -1.279 1.246; H 4.040 -1.041 0.299; H 4.092 -2.243 1.284; O -1.824 -0.665 3.476; H -1.581 -0.947 4.371; H -1.007 -0.278 3.086; O -4.010 -0.537 -0.825; H -4.664 -1.233 -0.658; H -3.191 -0.800 -0.327; O 1.773 -2.431 -1.989; H 1.496 -2.327 -1.029; H 1.800 -3.380 -2.180"}], "run_times": ["a search by a learned potential (OrbMol-v2, with a cheap continuum), with single points by B3LYP-D4 in C-PCM water in PySCF, 2 runs (3 to 24 atoms): 18 to 347 s each on 8 vCPUs (AMD EPYC).", "relaxation of the likeliest forms by B3LYP-D4 in C-PCM water, in PySCF, 2 runs (20 to 21 atoms): 389 to 868 s each on 8 vCPUs (AMD EPYC, Intel Xeon).", "a search by a learned potential (OrbMol-v2, with a cheap continuum), with single points and forces by B3LYP-D4 in C-PCM water in PySCF, 3 runs (20 to 24 atoms): 343 to 538 s each on 8 vCPUs (AMD EPYC, Intel Xeon).", "relaxation of the likeliest forms by B3LYP-D4 in C-PCM water, in PySCF (3 atoms): 17 s on 4 vCPUs (AMD EPYC).", "vibrations by B3LYP-D4 in C-PCM water, in PySCF (3 atoms): 5 s on 4 vCPUs (AMD EPYC).", "def2-TZVPD single points in PySCF, in four functionals in SMD water, and in ωB97M-V also in C-PCM and a vacuum, 8 runs (3 to 21 atoms): 11 to 715 s each on 4 vCPUs (AMD EPYC).", "vibrations by B3LYP-D4 in C-PCM water, in PySCF, 2 runs (20 to 21 atoms): 382 to 537 s each on 16 vCPUs (AMD EPYC).", "a search of outer waters by a learned potential (OrbMol-v2, with a cheap continuum), 2 runs (56 to 57 atoms): 969 to 1,073 s each on 32 vCPUs (AMD EPYC).", "relaxation with outer waters by B3LYP-D4 in C-PCM water, in PySCF, 2 runs (56 to 57 atoms): 1,274 to 1,674 s each on 16 vCPUs (AMD EPYC).", "vibrations with outer waters by B3LYP-D4 in C-PCM water, in PySCF, 7 runs (56 to 57 atoms): 1,740 to 2,917 s each on 32 vCPUs (AMD EPYC, Intel Xeon).", "def2-TZVPD single points in PySCF, in three functionals in SMD water (57 atoms): 1,071 s on 32 vCPUs (AMD EPYC).", "def2-TZVPD single points in PySCF, in three functionals in SMD water (56 atoms): 2,257 s on 16 vCPUs (AMD EPYC)."]}